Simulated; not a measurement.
{"formula": "Ba3In2O6", "space_group": "I4/mmm", "property": "barrier to an ion's migration", "of": {"ion": "O", "charge": -2, "mechanism": "interstitial", "path": "the easiest"}, "method": {"name": "r²SCAN in a supercell, on paths from nudged elastic bands in the learned potential PET-OMat", "program": "The DFT code, with UPET 0.3.1 and ASE 3.30 for the paths", "known_error": "For insulators' own interstitials we have compared only four barriers with measurements, and plain r²SCAN was 0.2 to 0.4 eV too low for F in three fluorites, and 0.06 for Ag in AgBr."}, "notes": ["The barrier is the least energy, above the lowest form of one isolated interstitial, at which the hops that were found join into an endless path. The energy to make the interstitial, its binding to other defects, and zero-point motion are left out.", "Each energy has its own size correction, for the strain between the defect and its periodic copies, which the potential finds in a cell of 198 atoms.", "The ions may move in turn, so at the saddle the one that moves farthest needn't be in the bottleneck.", "Within one search, any second potential only recalculates the energies, with no atom moved, and its figures aren't given here.", "The search follows a limited number of forms and hops, and can miss a lower path.", "Fixed settings of the search for hops, unless a run says otherwise: BFGS relaxes the defect's forms to 0.015 eV/Å or for 150 steps, whichever comes first. A band starts with 5 to 9 images between its ends, and has springs of 1 eV/Å² and the improved tangent. FIRE moves it to 0.3 eV/Å or for 25 steps, and then, with its top image climbing and looser limits for the others, to 0.04 eV/Å or for 80 steps. A band that passes a resting place is split there. A top image that hasn't settled is then moved on its own, by BFGS. A hop is given up if its ends relax to other places, if over 0.12 eV/Å is left on its top image, or if an atom jumps over 2.2 Å between images. In a larger cell BFGS relaxes each form and saddle to 0.01 eV/Å or for 110 steps, with a saddle kept from moving along its band. Any band still running 120 minutes into the search is stopped, and so is any relaxation at 180 minutes.", "Fixed settings of DFT's correction of a hop: it takes up to 10 quasi-Newton steps, which start from the potential's force constants and move no atom over 0.2 Å. They end once the next is predicted to change the energy by under 0.02 eV, or 0.06 after the last that is allowed, and that change is added. A saddle whose first forces reach 0.15 eV/Å (rms) is also tested by a step off it, if any step is left.", "The remaining notes are on the crystal's structure and ground state.", "The gap of an oxide of Zn, Cd, In or tetravalent Sn in r²SCAN is often half the real one."], "caution": "Some of these results are doubtful; see the notes after them.", "structure": {"cell": {"a": 4.203, "c": 21.652}, "sites": [["Ba", "2a", 0, 0, 0], ["Ba", "4e", 0, 0, 0.1831], ["In", "4e", 0, 0, 0.3977], ["O", "4e", 0, 0, 0.3016], ["O", "8g", 0, 0.5, 0.084]], "relaxed_in": "r²SCAN", "starting_structure": "a measured one from the Crystallography Open Database"}, "values": {"barrier_eV": 0.98, "path_crosses_the_crystal": "in the ab plane", "hops_calculated_in_DFT": [{"between": "two like interstitial sites", "atoms_move_by_Å": [2.78, 2.77], "saddle_above_the_lowest_form_eV": 0.98}], "neighbours_of_the_ion_that_moves_farthest": {"at_the_limiting_saddle": "2 In at 2.07 to 2.11 Å and 4 Ba at 2.82 to 2.92 Å", "nearest_other_atom_there": "O at 2.93 Å", "nearest_In_there_had_they_not_moved": "2.22 Å"}, "size_correction_in_the_barrier_eV": 0.03, "by_the_learned_potential_alone": {"barrier_eV": 0.99, "energies_along_the_limiting_hop_without_size_correction_eV": [0.0, 0.32, 0.97, 0.69, 0.31, 0.2, 0.3, 0.67, 0.96, 0.3, 0.0], "limiting_hop_bows_by_Å": 0.4}}, "ground_state": {"method": "r²SCAN", "program": "dft", "energy_above_hull_meV_per_atom": 0, "magnetic_order": "none"}, "notes_on_the_results": {"notes": ["The supercell has 99 atoms and repeats every 12.6 Å, with the crystal's lattice held. The interstitial is made by adding O²⁻, against a uniform background charge, so no polaron goes with it. PET-MAD was tried first, but didn't reach the saddle of a hop that might decide the barrier.", "The potential's own values, the hops' lengths and the size corrections come from structures that the learned potential PET-OMat relaxed and DFT didn't. The potential was trained on PBE, and has no notion of charge.", "As the potential relaxes it, without DFT, the interstitial is at (0.50, 0.50, 0.00), with 2 In at 2.11 Å and 4 Ba at 2.84 Å.", "The path passes a resting place that DFT didn't calculate, and that the potential, on a structure that it alone relaxed, puts within 0.20 eV of the lowest form. If DFT had it lower than that form, the barrier would be higher by the difference.", "In the potential, and before any correction for the cell's size, the limiting hop has a resting place on the way, 0.77 eV below the saddle.", "On the potential's interstitial and saddle, r²SCAN found forces of 0.14 eV/Å (rms). Relaxing them in r²SCAN moved atoms by up to 0.05 Å. That took 1 step for the interstitial and 1 step for the saddle.", "No barrier is given for all three directions, since the search in the learned potential found no path in all three directions among the hops of up to 6.3 Å that it screened. Longer hops, and paths by way of any but the lowest few resting places, weren't tried."]}, "run_times": {"this_property": ["The learned potential PET-MAD, relaxations and nudged elastic bands for an interstitial's hops (100 atoms, at least 1 path, minima and saddles relaxed again with 199 atoms): 99 min on 16 vCPUs (AMD EPYC).", "The learned potential PET-OMat, relaxations and nudged elastic bands for an interstitial's hops (100 atoms, at least 2 paths, minima and saddles relaxed again with 199 atoms): 12 min on 16 vCPUs (AMD EPYC).", "The learned potential PET-OMat, finite-difference Hessian to precondition DFT's steps, 2 runs (100 atoms): 52 s each on 4 vCPUs (Intel Xeon).", "r²SCAN single point, 4 runs (100 atoms, 1 k-point, charged cell): 88 s to 2.3 min each on 4 vCPUs (AMD EPYC), summing to 7.5 min.", "Together these used 30 vCPU-hours."]}}